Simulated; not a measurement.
{"formula": "Ni2MnIn", "space_group": "I4/mmm", "property": "orbital make-up of the electronic states", "method": {"name": "r²SCAN, with Löwdin's projections of the states", "program": "our DFT code", "known_error": "In our tests on 61 crystals, our DFT code and VASP agreed within 0.05 eV on a centre and 1 point on a share nine times in ten, but another choice of orbitals often changes a share by 10 to 60% of itself, and typically moves a centre by 0.1 eV, or by 0.3 for an early metal's d and 0.7 for a metal's p."}, "notes": ["Our DFT code projects the states on free atoms' orbitals, made orthogonal by Löwdin's method, and our own script averages over energy, so counts and shares are approximate.", "A shell's centre is the mean energy of the middle 80% of its filled states, over all its element's atoms, and its marks are the means around their 10% and 90% points. Its count includes its share of the bonds, so a formally empty shell has one too.", "Energies are from the Fermi level, and states are counted down to −12 eV, or −17 for In 5s and In 5p. A shell may have gaps between its marks, so its centre is a mean and needn't be a level. Weight in a distant band can pull a mark far out, and the centre too.", "Densities of states are of both spins, and are converged to about 5%, except beside narrow peaks and in dips. Those at the Fermi level are averaged over about 0.1 eV, so beside a steep edge they take in its tail.", "The rest of the states lies in shells that aren't named, such as most elements' outer s, or in no orbital, as between the atoms. Most metals' empty p shells aren't projected on, so their neighbours' counts and shares take in part of that weight.", "These states are calculated without spin–orbit coupling, which would split In 5p.", "The remaining notes are on the crystal's structure and ground state.", "r²SCAN can give a metal moments that are too large, or that the real one lacks, and can choose the wrong order."], "values": {"filled_shells": {"Ni 3d": {"electrons_per_atom": 8.9, "centre_eV": -2.19, "lower_mark_eV": -3.7, "upper_mark_eV": -1.2}, "Mn 3d": {"electrons_per_atom": 5.6, "centre_eV": -3.06, "lower_mark_eV": -4.5, "upper_mark_eV": -1.4}, "In 5s": {"electrons_per_atom": 1.3, "centre_eV": -6.94, "lower_mark_eV": -9.0, "upper_mark_eV": -2.8}, "In 5p": {"electrons_per_atom": 2.8, "centre_eV": -3.75, "lower_mark_eV": -6.6, "upper_mark_eV": -1.0}}, "states_at_the_fermi_level_per_eV_per_atom": 0.41, "mean_states_per_eV_per_atom_in_ranges_from_the_fermi_level": {"−1.5 to 0 eV": 0.69, "−0.3 to 0 eV": 0.37, "0 to 0.3 eV": 0.61, "0 to 1.5 eV": 0.47}, "shares_at_the_fermi_level_percent": {"Ni 3d": 51, "In 5p": 20, "Mn 3d": 15, "In 5s": 3, "the rest": 11}, "states_at_the_fermi_level_per_eV_per_atom_of_its_element": {"Ni 3d": 0.41, "Mn 3d": 0.24, "In 5s": 0.047, "In 5p": 0.32}}, "structure": {"cell": {"a": 4.117, "c": 6.463}, "sites": [["Ni", "4d", 0, 0.5, 0.25], ["Mn", "2a", 0, 0, 0], ["In", "2b", 0, 0, 0.5]], "relaxed_in": "r²SCAN", "starting_structure": "a calculated one from the Alexandria database"}, "ground_state": {"method": "r²SCAN", "program": "our DFT code", "energy_above_hull_meV_per_atom": 44, "magnetic_order": "ferromagnetic"}, "notes_on_the_results": {"notes": ["Within 1.5 eV of the Fermi level the density of states, per eV and atom and averaged over about 0.1 eV, is highest (2.43) at the lower end of that range. Within 1.5 eV of the Fermi level it is lowest (0.34) at +1.20 eV."]}, "run_times": {"this_property": ["Our DFT code, r²SCAN single point with density of states (4 atoms, 11×11×11 k-mesh, 20×20×20 k-mesh for the density of states, spin-polarised): 23 s on 16 vCPUs (AMD EPYC)."]}}